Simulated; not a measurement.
{"formula": "CsMgNpF6", "space_group": "Imma", "property": "relaxed structure and formation energy", "method": {"name": "r²SCAN", "program": "dft", "known_error": "On compounds of Pa to Cm in our tests, with or without rVV10, it missed over 50 measured formation enthalpies by 0.07 to 0.08 eV per atom and 147 volumes by 2.2% on average."}, "notes": ["A learned potential took the relaxation's first steps, and DFT finished it. No distortion of lower symmetry was looked for, except any that an order of spins or orbitals brings, so the crystal may be unstable against one.", "The values with spin–orbit coupling rest on a further run, with no atom moved and the spins started along c. All the others leave it out. With Pa to Cm we haven't tested the coupling's effect on the formation energy against measurement, and it can differ much between functionals and between programs.", "The hull is built from a list of measured and predicted phases of these elements, in the same method. Most of those were relaxed by a learned potential and then loosely by DFT, which in a few left the potential's cell as it was.", "In our tests the cohesive energies of Th to Cm missed by up to 1 eV per atom.", "A label such as F1 counts that element's sites, in the structure's order.", "The formation energy is relative to bcc Cs, hcp Mg, α-Np and F₂ molecules.", "Our list of phases has no other structure of this formula, so none was compared.", "A partly filled 5f shell has several states in r²SCAN, and a calculation can end in one that is up to 0.1 eV per atom above the lowest, with another gap and another ranking of the magnetic orders.", "The moments on neptunium are the spins alone, without the orbital moment, which opposes the spin and is usually as large or larger. The real moments on neptunium, and their order, may be quite different, or they may vanish.", "Neptunium has no stable isotope, so this crystal is radioactive.", "With spin–orbit coupling a gap in r²SCAN is usually too narrow, so it needn't be nearer the real one than the gap without.", "r²SCAN can choose the wrong magnetic order, or give one to a crystal that really has none."], "values": {"formation_energy_eV_per_atom": -3.753, "energy_above_hull_meV_per_atom": 68, "cohesive_energy_eV_per_atom": 5.09, "band_gap_eV": 1.93, "gap_is_direct": true, "least_direct_gap_eV": 1.93, "density_g_per_cm3": 5.52, "volume_Å3_per_atom": 16.99, "magnetic_order": "antiferromagnetic", "kind_of_order_is_decided_in_this_method": true, "net_moment_μB_per_formula_unit": 0.0, "formation_energy_with_spin_orbit_eV_per_atom": -3.722, "band_gap_with_spin_orbit_eV": 1.71, "dimensions_of_bonding": 3, "is_polar": false, "nearest_neighbours_Å": {"Mg–F": 1.99, "Np–F": 2.34, "Cs–F": 3.01}, "neighbours": {"Cs": "9 F (1 at 3.01, 4 at 3.08 and 4 at 3.13 Å) [2 more F at 3.72 Å]", "Mg": "6 F at 1.99 Å [MgF₆ octahedron, angles 79 to 101°]", "Np": "8 F (2 at 2.34, 4 at 2.38 and 2 at 2.73 Å)", "F1": "2 Mg at 1.99 Å (138° apart) and 2 Np at 2.73 Å", "F2": "2 Np at 2.34 Å (118° apart) and 1 Cs at 3.01 Å", "F3": "1 Mg at 1.99 Å, 1 Np at 2.38 Å and 2 Cs at 3.08 and 3.13 Å"}, "shortest_distances_of_other_pairs_Å": {"Mg–Mg": 3.71, "Mg–Np": 3.75, "Cs–Mg": 3.93}, "lowest_mixture_of_other_formulas": [{"formula": "Cs7Mg6F19", "space_group": "C2/m", "share_of_atoms": 0.508, "formation_energy_eV_per_atom": -3.472, "structure_is_by_analogy": true}, {"formula": "NpF3", "space_group": "P6_3cm", "share_of_atoms": 0.444, "formation_energy_eV_per_atom": -4.219, "structure_is_by_analogy": true}, {"formula": "MgF2", "space_group": "P4_2/mnm", "share_of_atoms": 0.048, "formation_energy_eV_per_atom": -3.835, "structure_is_from": "the Materials Project"}], "energy_above_that_mixture_meV_per_atom": 68}, "structure": {"cell": {"a": 7.426, "b": 8.046, "c": 10.238}, "sites": [["Cs", "4e", 0, 0.25, 0.5887], ["Mg", "4c", 0.25, 0.25, 0.25], ["Np", "4a", 0, 0, 0], ["F", "4e", 0, 0.25, 0.1806], ["F", "4e", 0, 0.25, 0.8829], ["F", "16j", 0.2337, 0.0714, 0.3835]], "relaxed_in": "r²SCAN", "before_relaxation": {"source": "a calculated one from the Alexandria database", "space_group": "Imma", "cell": {"a": 7.62, "b": 8.111, "c": 10.519}, "sites": [["Cs", "4e", 0, 0.25, 0.5878], ["Mg", "4c", 0.25, 0.25, 0.25], ["Np", "4a", 0, 0, 0], ["F", "4e", 0, 0.25, 0.2076], ["F", "4e", 0, 0.25, 0.8913], ["F", "16j", 0.2465, 0.0713, 0.3849]]}}, "notes_on_the_results": {"notes": ["Through its 6 F, Mg shares edges with 4 Np, and corners with 2 Mg (Mg–F–Mg 138°). Through its 8 F, Np shares edges with 4 Mg and 2 Np. That count leaves out Cs.", "The band gap is direct, at Γ. The conduction bands are as low at the zone-boundary point k = (0, 0, 1), to within 0.01 eV. r²SCAN puts the filled 5f levels of neptunium too high and the empty ones too low, so the real gap may be much wider than r²SCAN's, as it was by 1.5 to 2 eV in our tests of three dioxides. Here k is in the reciprocal axes of the conventional cell."]}, "run_times": {"relaxation_and_ground_state": ["The learned potential PET-OMat, first guess at the structure, which DFT may not use (18 atoms): 10 s on 4 vCPUs (Intel Xeon).", "r²SCAN single point, 7 runs (spin-polarised): from 56 s (18 atoms, 24 k-points, light settings) to 1.8 min (36 atoms, 12 k-points, light settings) on 4 vCPUs (Intel Xeon), summing to 9.1 min.", "r²SCAN single point, 6 runs (spin-polarised): from 24 s (36 atoms, 16 k-points, light settings) to 40 s (72 atoms, 8 k-points, light settings) on 16 vCPUs, summing to 3.4 min.", "r²SCAN relaxation (18 atoms, 3×3×3 k-mesh, spin-polarised, 11 steps): 2.1 min on 16 vCPUs (Intel Xeon).", "r²SCAN single point with band energies, 3 runs (18 atoms, spin-polarised): from 22 s (3×3×3 k-mesh, bands at 13 k-points) to 67 s (5×5×5 k-mesh, bands at 41 k-points) on 16 vCPUs, summing to 1.9 min.", "r²SCAN+SOC single point with band energies, 2 runs (18 atoms, 3×3×3 k-mesh): 2.2 min (bands at 13 k-points) and 2.9 min (with a search for the band edges over many further k-points) on 16 vCPUs.", "Together these used 4.0 vCPU-hours."]}}